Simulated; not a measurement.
{"material": "amorphous Si₆₆Mg₃₄ oxide", "nominal_atomic_percent": {"Mg": 12.78, "O": 62.41, "Si": 24.81}, "how_its_cells_were_made": "The learned potential PET-MAD-S 1.6 cooled 6 melts of about 101 atoms (starting temperature 3600 to 4200 K) at 79 to 91 K/ps, with its pressure corrected to DFT's, to 45% of their starting temperature, and then to 300 K in a few ps. VASP, in r²SCAN+rVV10 without spin, then relaxed each glass's atoms and volume at 0 K. Springs kept the hot anions from pairing. So fast a quench leaves more disorder than a real glass has, and the composition may really crystallise or unmix.", "cell": "Number 1 of 6. One cell's values scatter about the glass's.", "atoms_in_the_cell": {"Mg": 13, "O": 63, "Si": 25}, "structure": {"method": "A learned potential's quench, last relaxed in r²SCAN+rVV10 by our DFT code.", "cubic_cell_side_angstrom": 10.851, "positions_angstrom": {"Mg": [[8.85, 9.47, 4.55], [7.06, 3.43, 10.83], [7.4, 9.04, 10.59], [10.39, 8.52, 1.61], [1.92, 7.77, 10.42], [6.91, 8.35, 7.85], [0.41, 0.07, 4.1], [1.87, 6.2, 2.63], [6.92, 7.82, 2.29], [4.85, 5.31, 0.53], [5.64, 5.85, 3.84], [6.26, 10.57, 2.09], [2.64, 5.14, 5.17]], "O": [[0.11, 3.95, 6.15], [5.09, 6.81, 2.12], [4.6, 5.49, 5.44], [5.34, 3.48, 1.08], [3.22, 5.45, 7.47], [0.36, 9.05, 10.71], [9.45, 0.36, 3.45], [5.12, 7.94, 4.72], [1.75, 0.34, 9.95], [8.77, 1.01, 7.52], [6.93, 3.66, 6.28], [3.58, 3.0, 3.19], [9.58, 5.61, 4.77], [7.41, 8.76, 5.99], [2.38, 3.06, 5.5], [2.95, 5.04, 1.49], [3.74, 0.91, 7.23], [1.94, 3.22, 8.02], [4.21, 7.0, 10.51], [9.48, 5.74, 10.42], [4.8, 7.59, 7.38], [1.17, 1.7, 3.47], [9.83, 3.14, 3.84], [1.11, 4.87, 3.91], [5.67, 9.0, 0.96], [0.49, 1.42, 6.75], [0.62, 4.3, 0.45], [8.57, 2.1, 1.71], [7.5, 7.38, 9.39], [2.95, 8.38, 1.29], [2.67, 6.99, 4.26], [3.09, 4.44, 9.94], [4.7, 3.41, 8.04], [0.67, 6.81, 1.1], [5.54, 1.33, 2.58], [6.13, 1.08, 8.18], [4.19, 1.06, 9.98], [5.37, 10.37, 5.59], [10.22, 0.61, 0.09], [10.21, 10.23, 5.79], [7.95, 10.42, 1.07], [7.24, 3.55, 8.94], [7.9, 1.45, 10.14], [7.56, 9.96, 8.92], [3.06, 8.93, 6.14], [7.44, 6.43, 3.51], [6.92, 5.4, 0.26], [6.02, 5.54, 7.71], [3.07, 0.1, 1.4], [0.99, 9.61, 2.66], [9.62, 5.48, 2.19], [10.64, 10.38, 8.47], [3.15, 0.76, 4.7], [3.48, 9.42, 3.52], [7.66, 1.93, 4.35], [5.99, 3.79, 3.64], [9.57, 7.95, 3.38], [5.21, 2.09, 5.42], [2.36, 8.23, 8.62], [6.93, 9.43, 3.56], [2.44, 2.45, 0.59], [8.3, 7.66, 0.89], [4.56, 9.74, 8.45]], "Si": [[3.55, 8.65, 7.71], [2.24, 4.04, 0.47], [1.18, 2.85, 6.64], [3.26, 4.07, 8.38], [8.01, 6.46, 10.6], [6.3, 3.93, 7.77], [6.21, 9.14, 4.99], [4.7, 6.03, 6.95], [7.64, 0.7, 8.66], [10.5, 5.56, 0.82], [5.09, 2.83, 2.53], [2.85, 1.0, 0.06], [10.2, 0.29, 7.11], [8.72, 0.89, 0.6], [9.04, 6.4, 3.46], [2.53, 9.68, 2.24], [4.37, 0.78, 5.74], [4.51, 7.84, 0.97], [0.3, 10.48, 10.0], [8.94, 1.88, 3.35], [10.59, 4.36, 4.6], [3.5, 8.3, 4.69], [6.51, 2.88, 4.94], [2.54, 2.14, 4.07], [4.65, 0.52, 8.51]]}}, "density": {"method": "The volume that VASP's r²SCAN+rVV10 gave after the learned potential's quench.", "known_error": "It was 4% from the measured density (root mean square) in 45 oxide glasses and dense films.", "g_per_cm3": 2.63}, "thermal_conductivity": {"method": "Calculated by the harmonic theory of Allen and Feldman, in r²SCAN+rVV10 without spin, by our plane-wave PAW DFT code. That relaxed the cell's atoms again at its volume, to 0.003 eV/Å, and found its force constants by perturbation theory, at 500 eV and Γ. They were interpolated to 4×4×4 wavevectors, with the long-ranged forces of the Born charges. A mode's diffusivity sums its couplings to the others by the heat flux, and we gave that sum's delta function a Gaussian's standard deviation of 1.4 meV, which is four spacings of the lower half of the modes. The modes have Bose–Einstein statistics, and the structure is frozen at every temperature. Anharmonicity, the long free paths of sound waves, any electrons' heat and a film's interfaces are left out.", "known_error": "It usually reads low, and it failed its check on films. For about 55 bulk oxide glasses at room temperature, it gave a median 0.8 of the measured value, and 0.65 to 1.1 for eight in ten. About a quarter of those were measured as diffusivities, which we multiplied by our own heat capacities. For 19 oxide and nitride films the median was 0.8 too, but that range was 0.5 to 1.6, and it predicted the changes between one laboratory's films no better than assuming none. In–Zn and In–Ga–Zn oxides read 0.45 to 0.75, and no oxide of Hf or Zr could be checked. Other temperatures are nearly unchecked, and the cold values can be much lower still, as Si₃N₄'s was at 100 K.", "at_300_k_w_per_m_k": 1.02, "along_x_y_and_z_at_300_k_w_per_m_k": [0.999, 1.0, 1.06], "by_temperature_w_per_m_k": {"100 K": 0.481, "150 K": 0.694, "200 K": 0.842, "250 K": 0.945, "300 K": 1.02, "400 K": 1.12, "500 K": 1.18, "600 K": 1.22}}, "dielectric_response": {"method": "Perturbation theory in r²SCAN+rVV10 by our DFT code, on a shifted 2×2×2 mesh, with the ions' part from the harmonic modes at Γ. One soft mode can dominate that part in a cell.", "known_error": "These weren't themselves checked against measurements. In 356 oxide cells both constants were a median 2% above those of a method in VASP, whose static constant erred by about 25% against measured oxides. That one was 1.6 to 1.8 times too high for five of nine films with much La or Zr, and only 0.4 to 0.6 of the four highest measured constants, those of Nb₂O₅, SrTa₂O₆, LaLuO₃ and a bismuth borate.", "electronic_dielectric_constant": 2.44, "static_dielectric_constant": 5.84, "mean_born_charges_e": {"Mg": 2.03, "O": -1.67, "Si": 3.15}}, "run_times": ["r²SCAN+rVV10 relaxation, perturbation theory with a field and Allen–Feldman sums in our DFT code (101 atoms): 414 s on 16 vCPUs (AMD EPYC)."]}